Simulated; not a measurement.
{"formula": "Ca3As2F", "space_group": "C2/c", "property": "relaxed structure and formation energy", "method": {"name": "r²SCAN", "program": "dft", "known_error": "On compounds other than oxides and halides in our tests, it missed measured formation enthalpies by 0.06 eV per atom and volumes by 1.6% on average. Its competing phases and elements may have used any of our builds. Put on one zero, their energies agreed within 0.13 meV per atom in nine of ten, but about one magnetic run in fifty ended in another state."}, "notes": ["A learned potential took the relaxation's first steps, and DFT finished it. No distortion of lower symmetry was looked for, except any that an order of spins or orbitals brings, so the crystal may be unstable against one.", "The hull is built from a list of measured and predicted phases of these elements, in the same method. Most of those were relaxed by a learned potential and then loosely by DFT, which in a few left the potential's cell as it was.", "A label such as Ca1 counts that element's sites, in the structure's order.", "The formation energy is relative to fcc Ca, black As (not its usual form) and F₂ molecules.", "Our list of phases has no other structure of this formula, so none was compared."], "values": {"formation_energy_eV_per_atom": -2.011, "energy_above_hull_meV_per_atom": 66, "cohesive_energy_eV_per_atom": 4.16, "band_gap_eV": 1.03, "gap_is_direct": false, "least_direct_gap_eV": 1.22, "density_g_per_cm3": 3.38, "volume_Å3_per_atom": 23.66, "magnetic_order": "none", "dimensions_of_bonding": 3, "is_polar": false, "nearest_neighbours_Å": {"Ca–F": 2.24, "As–As": 2.57, "Ca–As": 2.91}, "neighbours": {"Ca1": "2 F at 2.26 Å (179° apart) and 4 As at 2.99 Å", "Ca2": "2 F at 2.24 Å (92° apart) and 4 As (2 at 2.91 and 2 at 3.11 Å)", "Ca3": "1 F at 2.57 Å and 5 As at 2.95 to 3.16 Å", "Ca4": "1 F at 2.32 Å, 5 As (4 at 2.93 to 3.15 and 1 at 3.66 Å) and 1 Ca at 3.33 Å [CaFAs₅ octahedron, uneven bonds, angles 74 to 104°]", "As1": "1 As at 2.57 Å and 7 Ca (6 at 2.91 to 3.16 and 1 at 3.66 Å)", "As2": "7 Ca at 2.93 to 3.15 Å", "F": "4 Ca at 2.24 to 2.57 Å"}, "lowest_mixture_of_other_formulas": [{"formula": "Ca5As4", "space_group": "Cmce", "share_of_atoms": 0.75, "formation_energy_eV_per_atom": -1.354, "structure_is_by_analogy": true}, {"formula": "CaF2", "space_group": "Fm-3m", "share_of_atoms": 0.25, "formation_energy_eV_per_atom": -4.245, "structure_is_from": "the Materials Project"}], "energy_above_that_mixture_meV_per_atom": 66}, "structure": {"cell": {"a": 6.068, "b": 13.716, "c": 13.84, "beta": 99.65}, "sites": [["Ca", "4e", 0, 0.002, 0.25], ["Ca", "4e", 0, 0.3897, 0.25], ["Ca", "8f", 0.188, 0.3145, 0.8742], ["Ca", "8f", 0.241, 0.086, 0.5194], ["As", "8f", 0.1618, 0.1991, 0.3231], ["As", "8f", 0.2393, 0.1053, 0.9251], ["F", "8f", 0.2139, 0.4968, 0.8359]], "relaxed_in": "r²SCAN", "before_relaxation": {"source": "a calculated one from the Alexandria database", "space_group": "C2/c", "cell": {"a": 6.115, "b": 13.817, "c": 13.948, "beta": 99.59}, "sites": [["Ca", "4e", 0, 0.0016, 0.25], ["Ca", "4e", 0, 0.3885, 0.25], ["Ca", "8f", 0.1892, 0.3139, 0.8744], ["Ca", "8f", 0.2406, 0.0859, 0.5185], ["As", "8f", 0.1626, 0.1989, 0.3234], ["As", "8f", 0.2401, 0.1056, 0.9255], ["F", "8f", 0.2145, 0.4982, 0.8362]]}}, "notes_on_the_results": {"notes": ["Through its 4 to 5 As and 1 to 2 F, each Ca shares faces with 1 to 4 Ca, edges with 3 to 10 Ca, and corners with 10 to 12 Ca (Ca–As/F–Ca 105 to 165°).", "No moments survive from a start with parallel spins.", "The band gap is indirect, from Γ to a point near k = (0.48, 0.11, −0.5). The least direct gap lies at a point near k = (0.2, 0, −0.27). Here k is in the reciprocal axes of the conventional cell.", "At its size, the gap in r²SCAN is typically 20 to 40% too narrow, by our tests, and can be under half the real one."]}, "run_times": {"relaxation_and_ground_state": ["The learned potential PET-MAD, first guess at the structure, which DFT may not use (24 atoms): 9 s on 4 vCPUs (Intel Xeon).", "r²SCAN single point, 2 runs (24 atoms): 15 s (80 k-points) and 16 s (24 k-points, spin-polarised) on 16 vCPUs (AMD EPYC).", "r²SCAN relaxation (24 atoms, 40 k-points, 8 steps): 27 s on 16 vCPUs (AMD EPYC).", "r²SCAN single point with band energies, 4 runs (24 atoms, 24 k-points): from 12 s (bands at 15 k-points) to 22 s (bands at 56 k-points) on 16 vCPUs (AMD EPYC), summing to 65 s.", "Together these used 33 vCPU-minutes."]}}